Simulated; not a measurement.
{"property": "how strain changes a hop's barrier", "host": "SiGe ordered as zinc blende", "formula": "SiGe", "defect": "an interstitial Ni", "symbol": "Ni_i", "method": "Plane-wave PAW DFT, in a supercell of 256 sites with one k-point away from Γ, Gaussian smearing of 0.01 eV and no symmetry, at 0 K and without vibrations, dispersion or spin–orbit coupling. The starts are the lowest form and the highest saddle of the lowest path for long-range travel that a search with elastic bands had found in r²SCAN, without strain and with an older build. r²SCAN relaxed the atoms to 0.005 eV/Å without strain, and to 0.01 at each strain of the series. The saddle, to twice those forces, came from a minimum-mode search that tested its curvature and order once but not its ends, and was mostly followed by relaxations across that mode and our own Newton steps along it. HSE06 and PBEsol each moved the atoms again, without strain. Each method has its own lattice and elastic constants, and its cutoff's middle is 570 eV in r²SCAN, 390 eV in HSE06 and 390 eV in PBEsol. Each relaxed cell was searched for lower electronic states. A strained one starts from the unstrained structure and magnetic order, so another form may come lower under strain. Dipoles come from the stress less the perfect supercell's, averaged over the defect's own symmetry.", "known_error": "This kind missed its check against measurements. The main methods missed five measured migration volumes, all small, by 93% of their mean size on average. Only one was in a host with a gap, germanium, where r²SCAN has the right sign but over twice the size. No saddle's anisotropy was checked. A migration volume can depend on the supercell's size, mostly in oxides and Ge. In r²SCAN a larger supercell changed 13 of 77 migration volumes by over 10% and 0.5 Å³, with a median of 19% among those. Ten of them were among the 32 in oxides, and two among the five in Ge.", "definitions": "Strain and stress are positive in tension. The conventional cell's a lies along x and its b in the plane of x and y, and tensors are listed as xx, yy, zz, yz, xz and xy. The elastic dipole is minus the formation energy's slope in the strain, with the atoms' chemical potentials fixed. The relaxation volume is that energy's slope in the pressure, where 1 Å³ is 6.24 meV/GPa. It's the crystal's change of volume at a fixed number of sites. An atom's listed neighbours are only its nearest, and may leave out bonds that are over about a tenth longer. The barrier is the saddle's energy over the lowest form's, which needn't lie beside it, and leaves out the defect's formation. The migration dipole is the saddle's less the mean over the lowest form's orientations, and a positive migration volume means that pressure raises the barrier. Under biaxial strain the crystal is a film on the named plane with a free face, and under uniaxial stress a bar along the named direction with free sides, both by linear elasticity. Slopes are for the printed orientation under each equivalent plane or direction. The series takes at each sign the one that lowers the energy most, as if the defect could turn, and does so for the form and the saddle separately, so it gives the easiest copy of this hop, which needn't be enough for long-range travel. The barrier's slopes hold only while a strain splits the lowest form's orientations by less than kT.", "notes": ["This charge needn't be the stable one at a given Fermi level."], "host_crystal": {"space_group": "F-43m", "a_b_c_Å": {"r²SCAN": [5.547, 5.547, 5.547], "HSE06": [5.551, 5.551, 5.551], "PBEsol": [5.54, 5.54, 5.54]}, "volume_per_atom_Å3": {"r²SCAN": 21.33, "HSE06": 21.38, "PBEsol": 21.25}, "bulk_modulus_GPa": {"r²SCAN": 84, "HSE06": 85, "PBEsol": 81}, "elastic_constants_in_r²SCAN_GPa": {"C11": 149, "C12": 52, "C44": 77}, "band_gap_eV": {"r²SCAN": 0.77, "HSE06": 1.1, "PBEsol": 0.46}, "gap_under_pressure_meV_per_GPa": {"r²SCAN": -17.6, "HSE06": -17.6, "PBEsol": -19.4}}, "lowest_form": {"charge": 0, "net_spin_μB": 0, "structure_in_r²SCAN": {"point_group_within_0.04_Å": "3m", "in_words": "One Ni lies between the sites, with 3 Si at 2.30 Å and 3 Ge at 2.43 Å.", "nearest_atoms_Å": ["Ni 0.00 0.00 0.00", "Si 0.86 -0.86 -1.95", "Si -1.95 -0.86 0.86", "Si 0.86 1.95 0.86", "Ge -0.53 -2.31 -0.53", "Ge 2.31 0.53 -0.53", "Ge -0.53 0.53 2.31"]}, "Bader_charges_and_volumes_in_r²SCAN": "Ni -0.18 e and 14.0 Å³; the perfect host's Ge -0.35 e and 23.4 Å³; the perfect host's Si +0.35 e and 19.2 Å³", "elastic_dipole_eV": {"r²SCAN": [3.0, 3.0, 3.0, -0.9, 0.9, -0.9], "HSE06": [2.9, 2.9, 2.9, -0.7, 0.7, -0.7], "PBEsol": [2.6, 2.6, 2.6, -0.7, 0.7, -0.7]}, "relaxation_volume_Å3": {"r²SCAN": 5.7, "HSE06": 5.4, "PBEsol": 5.1}}, "saddle": {"charge": 0, "net_spin_μB": 0, "structure_in_r²SCAN": {"point_group_within_0.04_Å": "m", "in_words": "One Ni lies between the sites, with 1 Ge at 2.27 Å, 1 Si at 2.41 Å, 3 Ge at 2.48 to 2.60 Å and 2 Si at 2.57 Å.", "nearest_atoms_Å": ["Ni 0.00 0.00 0.00", "Ge 1.20 -1.36 1.36", "Si 2.41 0.14 -0.14", "Ge 1.05 1.59 -1.59", "Si -0.28 0.14 2.55", "Si -0.28 -2.55 -0.14", "Ge -1.72 -1.18 -1.56", "Ge -1.72 1.56 1.18"]}, "Bader_charges_and_volumes_in_r²SCAN": "Ni -0.02 e and 13.4 Å³", "elastic_dipole_eV": {"r²SCAN": [1.5, 1.1, 1.1, -1.6, 1.4, -1.4], "HSE06": [1.7, 1.2, 1.2, -1.3, 0.0, 0.0], "PBEsol": [0.8, 0.8, 0.8, -1.5, 1.5, -1.5]}, "relaxation_volume_Å3": {"r²SCAN": 2.3, "HSE06": 2.6, "PBEsol": 1.7}}, "hop": {"largest_moves_between_its_ends": "Ni by (0.0, 1.8, 1.8) Å", "barrier_eV": {"r²SCAN": 0.4, "HSE06": 0.39, "PBEsol": 0.3}, "migration_dipole_eV": {"r²SCAN": [-1.5, -1.9, -1.9, -1.6, 1.4, -1.4], "HSE06": [-1.2, -1.7, -1.7, -1.3, 0.0, 0.0], "PBEsol": [-1.7, -1.7, -1.7, -1.5, 1.5, -1.5]}, "migration_volume_Å3": {"r²SCAN": -3.3, "HSE06": -2.8, "PBEsol": -3.4}, "slopes_of_the_barrier": {"meV_per_%_of_biaxial_strain": {"(0 0 1), (0 1 0)": {"r²SCAN": 21, "HSE06": 16, "PBEsol": 21}, "(1 0 0)": {"r²SCAN": 27, "HSE06": 25, "PBEsol": 21}}, "meV_per_%_of_strain_under_uniaxial_stress": {"[1 1 0], [1 0 -1]": {"r²SCAN": 25, "HSE06": 8, "PBEsol": 25}, "[1 -1 0], [1 0 1]": {"r²SCAN": -4, "HSE06": 8, "PBEsol": -5}, "[0 1 1]": {"r²SCAN": 29, "HSE06": 26, "PBEsol": 25}, "[0 1 -1]": {"r²SCAN": -3, "HSE06": -2, "PBEsol": -5}}}, "classical_rates_with_an_assumed_prefactor_of_1e13_per_s": {"at_400_°C": {"log10_of_hops_per_s": {"r²SCAN": 10.0, "HSE06": 10.1, "PBEsol": 10.8}, "factor_at_1_GPa_of_pressure": {"r²SCAN": 1.4, "HSE06": 1.4, "PBEsol": 1.4}, "range_of_the_methods_in_decades": 0.8}, "at_1000_°C": "A method's barrier is under 3 kT, so such a rate doesn't apply."}}, "agreement_of_the_methods": "Each of the defect's volumes and slopes has 3 methods. Of the 7 that aren't close to zero, they agree on every sign, and their range is a median 20% of the largest size.", "series_in_r²SCAN": {"hydrostatic_pressure": {"volume_change_%": [-1.5, 0.0, 1.5], "pressure_GPa": [1.31, 0.0, -1.22], "lowest_form": {"change_in_formation_energy_meV": [46, 0, -44], "mean_distance_from_Ni_to_its_3_nearest_Si_Å": [2.292, 2.3, 2.308]}, "saddle": {"change_in_formation_energy_meV": [19, 0, -18], "mean_distance_from_Ni_to_its_2_nearest_Ge_Å": [2.381, 2.377, 2.37]}, "barrier_eV": [0.372, 0.4, 0.425]}, "biaxial_strain_on_(0 0 1)_unless_another_is_named": {"strain_%": [-2.0, -1.0, 0.0, 1.0, 2.0], "stress_GPa": [-3.53, -1.7, 0.0, 1.59, 3.06], "volume_change_per_unit_strain": 1.3, "lowest_form": {"change_in_formation_energy_meV": [78, 39, 0, -39, -77], "mean_distance_from_Ni_to_its_3_nearest_Si_Å": [2.286, 2.293, 2.3, 2.306, 2.314]}, "saddle": {"plane": ["(1 0 0)", "(1 0 0)", null, "(0 0 1)", "(0 0 1)"], "change_in_formation_energy_meV": [11, 9, 0, -23, -56], "mean_distance_from_Ni_to_its_2_nearest_Ge_Å": [2.339, 2.354, 2.377, 2.354, 2.334]}, "barrier_eV": [0.333, 0.369, 0.4, 0.416, 0.42]}, "uniaxial_stress_along_[1 1 0]_unless_another_is_named": {"strain_%": [-1.0, 0.0, 1.0], "stress_GPa": [-1.63, 0.0, 1.55], "volume_change_per_unit_strain": 0.63, "lowest_form": {"direction": ["[1 1 0]", null, "[1 -1 0]"], "change_in_formation_energy_meV": [10, 0, -29], "mean_distance_from_Ni_to_its_3_nearest_Si_Å": [2.293, 2.3, 2.3]}, "saddle": {"direction": ["[0 1 1]", null, "[1 -1 0]"], "change_in_formation_energy_meV": [-12, 0, -26], "mean_distance_from_Ni_to_its_2_nearest_Ge_Å": [2.378, 2.377, 2.383]}, "barrier_eV": [0.378, 0.4, 0.403]}}, "run_times": ["r²SCAN relaxation and search for lower states of the perfect supercell, in the DFT code (256 atoms): 176 s on 32 vCPUs (AMD EPYC).", "r²SCAN relaxation and search for lower states, in the DFT code (257 atoms): 459 s on 32 vCPUs (AMD EPYC).", "r²SCAN relaxations and searches for lower states under strain of the perfect supercell, in the DFT code, 6 runs (256 atoms): 311 to 686 s each on 32 vCPUs (AMD EPYC).", "r²SCAN relaxations and searches for lower states under strain, in the DFT code (257 atoms): 3,542 s on 32 vCPUs (AMD EPYC).", "r²SCAN saddle search and search for lower states, in the DFT code (257 atoms): 1,487 s on 32 vCPUs (AMD EPYC).", "r²SCAN saddle searches and searches for lower states under strain, in the DFT code (257 atoms): 5,889 s on 32 vCPUs (AMD EPYC).", "HSE06 relaxation and search for lower states of the perfect supercell, in the DFT code (256 atoms): 55 s on one H200.", "HSE06 relaxation and search for lower states, in the DFT code (257 atoms): 74 s on one H200.", "HSE06 saddle search and search for lower states, in the DFT code (257 atoms): 220 s on one H200.", "PBEsol relaxation and search for lower states of the perfect supercell, in the DFT code (256 atoms): 169 s on 16 vCPUs (AMD EPYC).", "PBEsol relaxation and search for lower states, in the DFT code (257 atoms): 489 s on 16 vCPUs (Intel Xeon).", "PBEsol saddle search and search for lower states, in the DFT code (257 atoms): 406 s on 16 vCPUs (AMD EPYC)."]}